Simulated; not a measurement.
{"formula": "Ba2AlSbO6", "space_group": "Fm-3m", "property": "spin–orbit splittings at the band edges", "method": {"name": "r²SCAN with spin–orbit coupling", "program": "dft", "known_error": "In our tests on 11 semiconductors with no atom heavier than tellurium, r²SCAN's split-off energies were typically 5% under the measured ones (in Carrier and Wei, arXiv:cond-mat/0403409), while its gaps are usually too narrow, and its spin splittings have had only one test against measurement (Sakano et al., arXiv:1205.3005)."}, "notes": ["The bands, and so the gap, were made self-consistent with spin–orbit coupling, with no atom moved.", "The crystal has an inversion, which with time reversal keeps every level twofold, so no band's spins are split.", "The remaining notes are on the crystal's structure and ground state.", "The gap in r²SCAN is typically 20 to 30% too narrow, by our tests."], "structure": {"cell": {"a": 7.971}, "sites": [["Ba", "8c", 0.25, 0.25, 0.25], ["Al", "4a", 0, 0, 0], ["Sb", "4b", 0.5, 0.5, 0.5], ["O", "24e", 0.2477, 0, 0]], "relaxed_in": "r²SCAN", "starting_structure": "a calculated one from the Alexandria database"}, "values": {"r²SCAN_gap_without_the_coupling_eV": 2.3, "r²SCAN_gap_with_the_coupling_eV": 2.3, "valence_top_at": "Γ", "conduction_bottom_at": "Γ", "valence_split_off_energy_eV": 0.018, "valence_spin_splitting_meV": 0, "valence_spin_splitting_coefficient_α_eV_Å": 0, "conduction_spin_splitting_meV": 0, "conduction_spin_splitting_coefficient_α_eV_Å": 0}, "ground_state": {"method": "r²SCAN", "program": "dft", "energy_above_hull_meV_per_atom": 14, "magnetic_order": "none"}, "notes_on_the_results": {"notes": ["Without the coupling, the valence edge at Γ is a threefold level. With it, the edge there is fourfold, counting spins, and a twofold level lies 18 meV lower, which is the split-off energy.", "Without the coupling, the conduction edge isn't a threefold level that lies clear of the other bands, so it gets no split-off energy.", "The remaining notes are on the crystal's structure and ground state.", "Another structure of this formula, one from our own calculations in space group R-3m, lies 9 meV per atom below the crystal."]}, "run_times": {"this_property": ["r²SCAN+SOC single point with band energies (10 atoms, 4×4×4 k-mesh, with a search for the band edges over many further k-points): 9 s on 16 vCPUs (AMD EPYC)."]}}